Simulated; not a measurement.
{"material": "amorphous SiO₂/largely crystalline HfO₂ with an oxide layer of 75% Ta and 25% Mo", "family": "dipole layers between amorphous silica and largely crystalline hafnia", "design": {"dopant": "Mo", "codopant": "Ta", "share": 75}, "added_cations_1e14_per_cm2": {"Mo": 1.81, "Ta": 5.44}, "method": "Learned potentials made this structure. NEP89 quenched the two films, and PET-MAD relaxed them, and then, with every mass set to 25 u, melted the middle of the stack at 5000 K, held it at 3200 K for 4.5 ps, cooled it to 1400 K in 9 ps and then to 100 K, and relaxed it. r²SCAN at 500 eV (PAW, Γ point, dipole correction) then relaxed it for up to 12 steps, towards 0.12 eV/Å. Atoms tagged 0 stayed where the potentials put them, and those tagged 2 moved as one body. The undoped stacks' and crystalline oxides' values were calculated beforehand in the DFT code, with the same PAW files. A threshold shift is the vacuum step of a blank, which is the same stack with a layer of HfO₂, less this stack's.", "check_against_measurements": "This method missed its check: for six elements, differences between mean shifts were 0.32 V off, where 0.25 was allowed and predicting no change gives 0.44. That supports a large change's direction, and not its size. The other quantities are unchecked. No measured shift was compared for Mo.", "limits": "There is no silicon channel, gate metal or fixed charge, and the layer was put at the interface by hand. The potentials have no explicit long-range electrostatics. PET-MAD's energies favour large dipoles more than r²SCAN's do, so it probably exaggerates differences between layers. The slab's free faces can set its gap. The melt's height is fixed by an assumed volume for each oxide, which the added thickness mostly repeats.", "note": "This is one small glass. Its step scatters from glass to glass by 0.6 to 1.2 V, depending on the layer, so only the mean of many is a prediction. A state's shares are as the DFT code divides it among the atoms, and another division would give other shares.", "zero_of_the_shifts": "The blank only adds HfO₂ to HfO₂, which should shift nothing, yet its vacuum step lies 0.26 ± 0.05 V from that of the stack with no layer, for an unknown cause. So the zero of these shifts is unsure by about that much, and those from the blank were mostly more negative than the measured ones.", "threshold_shift_of_all_cells_V": {"mean": -0.332, "standard_error": 0.071, "cells": 123, "mean_from_the_stack_with_no_layer": -0.061}, "r2SCAN": {"vacuum_step_hafnia_less_silica_eV": -1.193, "slab_gap_eV": 2.693, "highest_filled_state_shares": {"O": 0.96, "Si": 0.0, "Hf": 0.03, "Mo": 0.0, "Ta": 0.01}, "lowest_empty_state_shares": {"O": 0.37, "Si": 0.01, "Hf": 0.03, "Mo": 0.57, "Ta": 0.02}, "threshold_shift_V": 0.195, "largest_force_left_eV_per_angstrom": 0.111, "dopants": {"Mo": {"effective_coordination_number": 4.25, "oxygen_bond_angstrom": 1.814, "share_of_its_oxygens_on_Si": 0.11, "share_of_its_oxygens_on_Hf": 0.56}, "Ta": {"effective_coordination_number": 4.89, "oxygen_bond_angstrom": 1.934, "share_of_its_oxygens_on_Si": 0.22, "share_of_its_oxygens_on_Hf": 0.56}}, "Si_O_Si_bridges": 44, "oxygens_on_one_Si": 8, "O_O_bonds": 0}, "structure_from_the_learned_potentials": {"cell_angstrom": [10.5, 10.5, 30.0], "elements": "O O Si Si Si Si O Si O O O Si O O O O O O O O Si Si Si Si O O O O O O O Si O O O O O O Si O Si O O O Si Si Si Si O O Si Si Si O O O Si O O O O O O Si Si Si O O O O O O Hf O O O Hf O Hf O O Hf Hf O Hf O O O O Hf O Hf Hf O O O O O O O O O O O O O O O O Hf O O Hf Hf O Hf O O O O Hf Hf Hf O Hf Hf Hf Hf O O O O O O Hf O O O O Hf Hf O O Hf O O O O Mo Ta O O O Ta O Ta O O Ta Ta O O O O O O Mo O Ta O O O O", "tags": "01000011111001110101001001000010001001101101101111101111101100010011000011211122222122212221112211222121211111121222211212121221121122211211212111111111111111111111111111111", "positions_angstrom": [[1.488, 1.186, 6.899], [3.427, 1.456, 9.739], [5.208, 3.607, 6.243], [2.001, 6.512, 8.464], [0.108, 1.765, 7.593], [2.524, 10.424, 6.673], [9.311, 0.068, 10.603], [7.0, 1.81, 11.252], [3.861, 3.408, 15.445], [3.46, 0.711, 12.239], [5.611, 2.647, 11.419], [10.142, 4.735, 7.893], [2.964, 9.984, 8.192], [7.964, 8.397, 10.782], [4.448, 9.653, 10.372], [6.309, 8.699, 15.017], [0.076, 7.246, 5.099], [8.589, 7.148, 13.187], [6.92, 10.474, 6.111], [4.649, 9.275, 13.202], [5.449, 0.636, 6.445], [6.545, 5.991, 6.384], [9.624, 3.729, 15.504], [3.738, 6.014, 6.108], [5.057, 3.62, 7.859], [4.677, 4.9, 10.213], [7.717, 6.801, 5.628], [5.443, 2.107, 5.766], [2.614, 6.814, 5.275], [1.752, 9.341, 5.741], [2.137, 7.159, 9.912], [5.653, 4.68, 8.922], [9.348, 0.839, 7.084], [1.266, 7.563, 7.467], [6.957, 0.584, 10.164], [9.539, 5.99, 7.072], [3.376, 6.123, 7.693], [2.436, 8.709, 11.926], [8.277, 4.284, 10.365], [9.103, 8.836, 6.214], [3.777, 9.654, 11.901], [0.261, 1.626, 9.153], [10.342, 3.314, 7.113], [7.238, 0.937, 12.623], [4.56, 3.915, 11.54], [9.23, 7.217, 6.028], [2.756, 1.729, 11.21], [8.372, 6.276, 14.538], [9.578, 5.228, 14.872], [9.372, 4.296, 9.222], [0.319, 0.511, 10.306], [4.172, 0.146, 9.07], [1.344, 8.242, 10.822], [6.912, 3.97, 9.601], [8.397, 5.731, 11.096], [10.44, 7.576, 11.338], [8.85, 7.242, 11.583], [7.96, 9.428, 8.308], [1.176, 1.344, 11.392], [1.014, 9.587, 9.966], [6.523, 4.466, 5.817], [3.907, 4.44, 5.68], [3.986, 0.092, 5.925], [8.018, 9.821, 9.935], [1.427, 7.761, 5.851], [8.323, 10.082, 6.882], [7.484, 0.887, 15.696], [3.068, 3.268, 11.571], [5.176, 6.732, 5.917], [1.083, 5.178, 8.504], [6.45, 5.825, 8.035], [5.37, 0.556, 8.065], [7.438, 2.054, 20.908], [7.192, 8.818, 20.105], [7.522, 4.277, 23.079], [10.104, 8.726, 17.77], [5.767, 10.087, 19.279], [9.27, 5.619, 21.269], [7.523, 8.058, 24.458], [0.528, 6.811, 22.876], [4.023, 4.282, 23.088], [5.774, 5.393, 23.362], [4.021, 8.061, 24.463], [1.541, 6.912, 16.664], [5.773, 0.149, 23.37], [0.523, 4.282, 23.088], [9.273, 1.512, 24.85], [5.738, 3.135, 21.253], [2.272, 1.517, 24.858], [4.023, 2.813, 24.482], [5.773, 1.514, 24.848], [0.577, 6.695, 20.725], [7.702, 7.024, 20.755], [4.433, 8.685, 19.956], [2.273, 9.209, 24.894], [2.273, 3.961, 24.901], [5.769, 6.048, 20.956], [2.404, 2.804, 20.878], [9.269, 3.957, 24.9], [0.526, 9.536, 23.078], [4.015, 1.564, 22.895], [7.576, 0.748, 19.336], [2.271, 6.766, 24.841], [0.159, 2.814, 18.978], [7.521, 1.559, 22.893], [9.274, 2.991, 21.059], [8.357, 7.308, 15.847], [9.574, 8.087, 20.406], [2.918, 8.671, 15.386], [9.15, 9.802, 19.334], [6.295, 3.064, 14.35], [4.011, 6.812, 22.877], [3.471, 7.226, 17.117], [0.525, 8.059, 24.462], [5.775, 9.205, 24.889], [2.273, 0.155, 23.375], [7.523, 9.532, 23.071], [2.076, 8.038, 20.638], [8.258, 2.908, 11.286], [4.021, 9.536, 23.078], [2.529, 9.724, 19.694], [0.523, 2.812, 24.482], [5.863, 4.848, 18.74], [9.274, 6.762, 24.83], [0.578, 1.743, 20.776], [9.273, 5.393, 23.362], [2.272, 5.399, 23.366], [3.856, 6.84, 20.705], [5.778, 0.575, 21.142], [5.776, 3.959, 24.9], [5.708, 3.914, 16.941], [4.524, 3.219, 19.043], [5.771, 6.765, 24.828], [0.525, 1.564, 22.895], [7.523, 2.81, 24.478], [2.319, 5.622, 21.267], [9.377, 0.375, 21.142], [9.272, 9.202, 24.888], [0.269, 5.613, 19.143], [7.632, 1.889, 17.523], [9.274, 0.149, 23.371], [4.954, 8.811, 17.016], [7.521, 6.805, 22.874], [9.318, 4.356, 19.523], [0.077, 8.558, 14.976], [7.42, 3.29, 19.123], [9.267, 2.763, 14.217], [8.507, 3.537, 16.664], [6.869, 8.032, 16.614], [4.293, 2.363, 16.983], [7.447, 9.278, 17.716], [4.035, 6.078, 18.778], [6.183, 6.609, 17.418], [5.156, 4.709, 14.8], [9.361, 0.907, 17.637], [7.62, 1.875, 14.191], [4.732, 4.748, 12.923], [2.571, 2.089, 17.618], [4.477, 9.554, 15.121], [0.694, 1.641, 17.406], [7.738, 5.752, 19.203], [2.104, 0.323, 21.351], [6.902, 5.607, 14.606], [4.265, 0.812, 15.648], [4.274, 6.161, 15.56], [0.46, 3.064, 16.132], [0.845, 8.635, 16.474], [2.454, 8.837, 17.931], [4.137, 2.177, 20.728], [1.111, 0.091, 16.436], [5.717, 1.176, 17.705], [0.746, 0.302, 19.215], [3.947, 0.691, 19.467]]}, "structure_after_r2SCAN": {"cell_angstrom": [10.5, 10.5, 30.0], "elements": "O O Si Si Si Si O Si O O O Si O O O O O O O O Si Si Si Si O O O O O O O Si O O O O O O Si O Si O O O Si Si Si Si O O Si Si Si O O O Si O O O O O O Si Si Si O O O O O O Hf O O O Hf O Hf O O Hf Hf O Hf O O O O Hf O Hf Hf O O O O O O O O O O O O O O O O Hf O O Hf Hf O Hf O O O O Hf Hf Hf O Hf Hf Hf Hf O O O O O O Hf O O O O Hf Hf O O Hf O O O O Mo Ta O O O Ta O Ta O O Ta Ta O O O O O O Mo O Ta O O O O", "tags": "01000011111001110101001001000010001001101101101111101111101100010011000011211122222122212221112211222121211111121222211212121221121122211211212111111111111111111111111111111", "positions_angstrom": [[1.488, 1.186, 6.899], [3.44, 1.445, 9.782], [5.208, 3.607, 6.243], [2.001, 6.512, 8.464], [0.108, 1.765, 7.593], [2.524, 10.424, 6.673], [9.401, 0.027, 10.57], [7.042, 1.768, 11.253], [4.37, 3.579, 15.37], [3.463, 0.629, 12.26], [5.647, 2.574, 11.384], [10.142, 4.735, 7.893], [2.964, 9.984, 8.192], [8.05, 8.373, 10.729], [4.508, 9.644, 10.326], [6.864, 8.964, 14.82], [0.076, 7.246, 5.099], [8.919, 7.319, 13.111], [6.92, 10.474, 6.111], [4.992, 9.311, 13.019], [5.449, 0.636, 6.445], [6.545, 5.991, 6.384], [10.214, 3.901, 15.23], [3.738, 6.014, 6.108], [5.057, 3.62, 7.859], [4.656, 4.849, 10.197], [7.717, 6.801, 5.628], [5.443, 2.107, 5.766], [2.614, 6.814, 5.275], [1.752, 9.341, 5.741], [2.263, 7.187, 9.873], [5.653, 4.68, 8.922], [9.348, 0.839, 7.084], [1.266, 7.563, 7.467], [7.031, 0.569, 10.148], [9.539, 5.99, 7.072], [3.376, 6.123, 7.693], [2.61, 8.612, 11.953], [8.306, 4.308, 10.391], [9.103, 8.836, 6.214], [3.91, 9.615, 11.876], [0.292, 1.624, 9.15], [10.342, 3.314, 7.113], [7.39, 0.932, 12.608], [4.661, 3.891, 11.549], [9.23, 7.217, 6.028], [2.809, 1.723, 11.276], [8.858, 6.417, 14.446], [10.134, 5.436, 14.678], [9.369, 4.287, 9.218], [0.402, 0.541, 10.33], [4.172, 0.146, 9.07], [1.501, 8.255, 10.82], [6.923, 4.029, 9.652], [8.493, 5.741, 11.134], [10.568, 7.567, 11.169], [8.998, 7.268, 11.505], [7.96, 9.428, 8.308], [1.202, 1.432, 11.416], [1.201, 9.662, 10.064], [6.523, 4.466, 5.817], [3.907, 4.44, 5.68], [3.986, 0.092, 5.925], [8.085, 9.81, 9.922], [1.427, 7.761, 5.851], [8.323, 10.082, 6.882], [8.158, 1.146, 15.475], [3.178, 3.238, 11.699], [5.176, 6.732, 5.917], [1.083, 5.178, 8.504], [6.45, 5.825, 8.035], [5.37, 0.556, 8.065], [8.059, 2.357, 20.673], [7.855, 9.095, 19.922], [8.182, 4.611, 22.852], [10.686, 8.954, 17.563], [6.43, 10.345, 19.083], [9.928, 5.91, 21.035], [8.183, 8.392, 24.231], [1.187, 7.145, 22.65], [4.682, 4.617, 22.862], [6.433, 5.727, 23.135], [4.681, 8.395, 24.237], [2.102, 7.102, 16.473], [6.433, 0.483, 23.144], [1.183, 4.616, 22.861], [9.932, 1.846, 24.624], [6.321, 3.402, 20.963], [2.932, 1.851, 24.631], [4.682, 3.147, 24.255], [6.433, 1.848, 24.622], [1.233, 6.984, 20.504], [8.356, 7.289, 20.529], [5.082, 8.954, 19.723], [2.933, 9.543, 24.668], [2.932, 4.295, 24.674], [6.426, 6.333, 20.775], [3.032, 3.143, 20.625], [9.929, 4.291, 24.673], [1.185, 9.87, 22.852], [4.675, 1.898, 22.668], [8.224, 1.021, 19.143], [2.931, 7.1, 24.615], [0.762, 3.056, 18.712], [8.181, 1.893, 22.666], [9.909, 3.291, 20.811], [8.872, 7.473, 15.719], [10.226, 8.36, 20.189], [3.424, 8.883, 15.248], [9.796, 10.066, 19.135], [6.811, 3.221, 14.197], [4.67, 7.146, 22.651], [4.031, 7.409, 16.952], [1.184, 8.393, 24.236], [6.435, 9.539, 24.663], [2.933, 0.489, 23.149], [8.183, 9.866, 22.845], [2.729, 8.355, 20.487], [8.283, 2.918, 11.315], [4.681, 9.87, 22.852], [3.168, 9.992, 19.466], [1.182, 3.146, 24.256], [6.482, 5.083, 18.527], [9.934, 7.096, 24.603], [1.207, 2.047, 20.526], [9.932, 5.727, 23.135], [2.932, 5.733, 23.14], [4.513, 7.135, 20.502], [6.415, 0.851, 20.939], [6.436, 4.293, 24.674], [6.314, 4.141, 16.729], [5.112, 3.442, 18.777], [6.431, 7.099, 24.602], [1.184, 1.898, 22.669], [8.182, 3.144, 24.252], [2.968, 5.931, 21.051], [10.047, 0.677, 20.928], [9.931, 9.536, 24.661], [0.928, 5.883, 18.926], [8.278, 2.114, 17.303], [9.934, 0.483, 23.144], [5.482, 8.99, 16.794], [8.181, 7.14, 22.648], [9.965, 4.641, 19.257], [0.611, 8.72, 14.783], [8.033, 3.548, 18.885], [9.773, 3.011, 13.922], [9.177, 3.756, 16.472], [7.396, 8.283, 16.424], [4.886, 2.551, 16.884], [7.982, 9.538, 17.515], [4.64, 6.301, 18.617], [6.73, 6.852, 17.255], [5.654, 4.851, 14.689], [9.981, 1.097, 17.436], [8.139, 2.06, 13.927], [5.058, 4.773, 12.848], [3.138, 2.258, 17.454], [4.995, 9.748, 14.929], [1.294, 1.838, 17.138], [8.369, 6.011, 18.976], [2.855, 0.701, 21.106], [7.409, 5.718, 14.511], [4.837, 0.989, 15.491], [4.804, 6.351, 15.386], [1.069, 3.198, 15.794], [1.42, 8.82, 16.258], [3.022, 9.016, 17.77], [4.716, 2.395, 20.528], [1.702, 0.277, 16.204], [6.381, 1.384, 17.479], [1.38, 0.554, 19.015], [4.608, 0.951, 19.195]]}, "run_times": ["melt and quench of 2 cells with the learned potential PET-MAD, 64 runs (173 atoms): 2,261 to 5,002 s each on 4 vCPUs (AMD EPYC, Intel Xeon).", "r²SCAN relaxation, 128 runs (173 atoms): 143 to 1,154 s each on 16 vCPUs (AMD EPYC, Intel Xeon).", "HSE06 single point, 4 runs (173 atoms): 465 to 1,065 s each on 16 vCPUs (AMD EPYC, Intel Xeon)."]}